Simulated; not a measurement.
{"formula": "Y2CrN3", "space_group": "Immm", "property": "altermagnetism and spin splitting", "method": {"name": "r²SCAN", "program": "dft", "known_error": "Its classing of a given order agreed with a second analysis for all 137 antiferromagnets in our tests, so it is as sure as the calculated order and structure."}, "notes": ["In the calculated order, spins are opposed in all of the Cr–Cr pairs at 3.35 Å and in none at 3.67 Å. The real crystal's pattern can be another.", "The remaining notes are on the crystal's structure and ground state.", "r²SCAN can give a metal moments that are too large, or that the real one lacks, and can choose the wrong order."], "values": {"is_altermagnet": false, "largest_spin_moment_within_a_sphere_μB": 1.91}, "structure": {"cell": {"a": 3.348, "b": 3.665, "c": 12.665}, "sites": [["Y", "4i", 0, 0, 0.3461], ["Cr", "2a", 0, 0, 0], ["N", "2d", 0.5, 0, 0.5], ["N", "4i", 0, 0, 0.1636]], "relaxed_in": "r²SCAN", "starting_structure": "a calculated one from the Materials Project"}, "ground_state": {"method": "r²SCAN", "program": "dft", "energy_above_hull_meV_per_atom": 136, "magnetic_order": "antiferromagnetic"}, "notes_on_the_results": {"notes": ["It isn't an altermagnet, since a translation takes one spin's atoms to the other's, which makes the two spins' bands the same at every k-point. None of the orders that were searched is one."]}}